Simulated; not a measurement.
{"title": "Dissociative adsorption, on bare Ru(0001): AlMe₃ monomer dissociates at its bond to Me", "sort": "dissociative adsorption", "process": "Steps of this sort occur in chemical vapour and atomic layer deposition. These molecules and this surface are one of many combinations that were calculated for comparison, and need not be a working process.", "equation": "AlMe₃ → AlMe₂* + Me*", "notation": "A star marks what is bound to the surface. Me is methyl. AlMe₃ arrives as a monomer. Such compounds can form dimers or chains, and the energies leave out what it takes to part those.", "surface": "bare Ru(0001)", "molecules": ["AlMe₃, trimethylaluminium (TMA)"], "series": [{"series": "on several surfaces: AlMe₃ monomer dissociates at its bond to Me", "what_changes": "the surface", "here": "bare Ru(0001)"}, {"series": "on bare Ru(0001): MMe₃ dissociates at its bond to Me", "what_changes": "the central atom M", "here": "Al (monomer)"}, {"series": "on bare Ru(0001): AlL₃ dissociates at its bond to L", "what_changes": "the ligand L", "here": "Me (monomer)"}, {"series": "on bare Ru(0001): a precursor of Al dissociates at its bond to Me", "what_changes": "the rest of the precursor", "here": "AlMe₃ monomer"}, {"series": "on bare Ru(0001): AlMe₃ monomer loses one Me after another, the first as it arrives from the gas", "what_changes": "the number of ligands already lost", "here": 0}], "method": {"slab": "The slab was cut from the bulk crystal, with 4 atomic layers. The lowest 2 are held at the bulk's places. The cell has r²SCAN+rVV10's own lattice constants. For this record DFT relaxed all but the 32 held atoms of the slab's 64 (Ru₆₄), in a periodic cell of 10.79 by 10.79 Å at 120° (1.01 nm²) that is 25 Å high.", "dft": "Plane-wave PAW DFT in our DFT code, with a cutoff of 510 eV (around which the plane waves fade out), a 3×3 mesh of k-points shifted from Γ by 0.5 and 0.5 of a step, Gaussian smearing of 0.2 eV and a dipole correction. Each gas is one molecule in a box, at the same cutoff. Structures were converged on r²SCAN+rVV10's own forces, to 0.03 eV/Å unless a doubt says otherwise, by our optimiser, in which a learned potential only chooses the next point. Each energy is then a single point with a search for lower electronic states, magnetic ones included. The values in rev-vdW-DF2 and RPBE are such single points on r²SCAN+rVV10's structures, and not those methods' own minima or saddles. RPBE has no dispersion term, so can put a state that dispersion binds, as it does a large adsorbed molecule, far too high.", "search": "Paths were searched with the potential PET-MAD (PET-MAD-S 1.6, learned from r²SCAN without spin), with D3(BJ) added. From 6 choices of reacting atoms it relaxed 218 poses with the bonds half made, tried to climb from 32 of them to saddles, and drove the bonds from 20 other starts, and found 15 paths, repeats included. The choices were of these sorts: over one Ru atom; with the molecule's Al brought to a Ru atom bonded to nine Ru, and its C to a Ru atom bonded to nine Ru. A second learned potential made 145 further searches for saddles and relaxed 200 poses of the adsorbed gas. The path that is given began as the second potential's proposal. One of the lowest paths was then tried in DFT. A lower path, or another reaction altogether, may exist. Any barrier between the gas and the path's start wasn't searched for in DFT.", "zero_point_terms": "They are harmonic, from the vibrations of 14 atoms at and around the reacting bonds, with all the others held. Each is for r²SCAN+rVV10's own states, and needn't suit a method whose value is between others."}, "known_errors": ["This sort of step missed our check against measurements. Against 10 barriers from the gas to the dissociation of H₂, CH₄ and NH₃ on elemental metals, derived from experiments, r²SCAN+rVV10 was off by 0.34 eV on average (55% of their mean size), and too low in 9. Of 24 differences over 0.3 eV between those cases, r²SCAN+rVV10 had the right sign in 24, and was off by 0.26 eV (35%) on average. Most of the references are for a rigid face, where ours relaxes. That of H₂ on Ru is on the way in from the gas, where ours is a later saddle. No precursor was checked.", "In 97 random steps of this kind, searched with one potential, a second search with twice the tries found a path more than 0.1 eV lower, or one with no barrier, in 16, where barriers averaged 0.9 eV. Three slower ones hadn't ended, and neither search can find a mechanism that wasn't among its routes.", "On our structures, mostly of non-metals, VASP's single points repeated 133 of r²SCAN+rVV10's barriers to 0.008 eV on average (1% of their mean size), and 159 reaction energies to 0.012 eV (1%). A finer k-mesh moved such values by under 0.01 eV on average (under 1%), and by 0.17 eV at most.", "Energies are electronic ones, extrapolated to no smearing, with no zero-point, thermal or entropy terms and no spin–orbit coupling. They hold for this slab and coverage, and the slab's size wasn't varied for this case."], "reacting_bonds": {"site_and_mechanism": "over one Ru atom", "bonds_to_break": ["Al65–C66"], "pairs_that_the_search_drew_together": ["Al65–Ru55", "C66–Ru55"]}, "outcome": "No barrier was found along this path. DFT followed it downhill to the reacted state. It starts 0.55 eV below the reactants apart, with the gas's nearest atom 3.5 Å from one of the surface's. The gas can also stay whole, as the adsorbed complex, and the barrier from that is unknown.", "values": [{"quantity": "barrier from the path's start to its end", "definition": "No saddle was found, in r²SCAN+rVV10. The other methods didn't test that.", "eV": {"r²SCAN+rVV10": 0.0}}, {"quantity": "adsorption energy", "definition": "The energy of the adsorbed complex less that of the reactants apart. It's negative where the gas binds, before it reacts. Only places near the reacting sites were searched.", "eV": {"r²SCAN+rVV10": -2.29, "rev-vdW-DF2": -1.81, "RPBE": -0.29}, "agreement": "The slab's 2 methods with dispersion agree on the sign, and span 0.48 eV, or 21% of r²SCAN+rVV10's value. RPBE, without dispersion, has the same sign as r²SCAN+rVV10.", "zero_point_term_to_add_eV": {"r²SCAN+rVV10": 0.01}}, {"quantity": "reaction energy", "definition": "The energy of the path's end less that of the reactants apart. It's negative where the step releases energy. The product is the minimum in which this path ends, and may not be the lowest.", "eV": {"r²SCAN+rVV10": -2.61, "rev-vdW-DF2": -2.21, "RPBE": -0.77}, "agreement": "The slab's 2 methods with dispersion agree on the sign, and span 0.40 eV, or 15% of r²SCAN+rVV10's value. RPBE, without dispersion, has the same sign as r²SCAN+rVV10.", "zero_point_term_to_add_eV": {"r²SCAN+rVV10": 0.01}}], "states": {"about": "All of these are r²SCAN+rVV10's, unless a key names another method. An atom's number is its place in the cell, and a bonded neighbour is any atom within about 1.3 times the sum of the covalent radii, which at a saddle can be a mere contact. Energies count from the surface before the step, with any arriving gas far away. Where a molecule has no bound empty level, its LUMO is a state of its box. A d band's centre is taken from 10 eV below the Fermi level to 5 eV above. The dipole is the whole cell's, and is positive where its positive end is on top.", "in_order": [{"state": "the surface before the step", "is": "a minimum", "bonded_neighbours_Å": {"Ru55": "9 Ru at 2.57 to 2.70"}, "bader_charges_e": {"Ru55": -0.06}, "work_function_eV": 5.15, "d_band_centres_from_the_fermi_level_eV": {"Ru55": -1.65}, "dipole_e_Å": 0.02}, {"state": "the arriving gas", "is": "a molecule of AlC₃H₉", "lengths_Å": {"Al65–C66": 1.95}, "bonded_neighbours_Å": {"Al65": "C66 1.95, C70 1.95, C74 1.95", "C66": "H69 1.09, H68 1.09, H67 1.10, Al65 1.95"}, "bader_charges_e": {"Al65": 2.35, "C66": -0.75}, "homo_lumo_gap_eV": {"r²SCAN+rVV10": 5.74}}, {"state": "the adsorbed complex", "is": "a minimum off the path, the lowest that was found with the gas whole, which may lie at another site", "energy_eV": -2.29, "lengths_Å": {"Al65–C66": 2.11, "Al65–Ru51": 2.47, "Al65–Ru55": 2.5}, "bonded_neighbours_Å": {"Ru51": "C66 2.33, Al65 2.47, 9 Ru at 2.62 to 2.86", "Ru55": "Al65 2.50, C74 2.53, 9 Ru at 2.61 to 2.86", "Al65": "C70 2.00, C74 2.01, C66 2.11, H67 2.01, Ru51 2.47, Ru55 2.50, Ru56 2.51", "C66": "H68 1.09, H69 1.09, H67 1.12, Al65 2.11, Ru51 2.33"}, "bader_charges_e": {"Ru51": -0.17, "Ru55": -0.16, "Al65": 2.34, "C66": -0.57, "sum over the atoms from the gas": 0.41}, "work_function_eV": 4.09, "dipole_e_Å": 0.59, "other_bonds_since_the_reactants": "Ru51–Al65, Ru51–C66, Ru55–C74, Ru56–Al65, Ru56–C70 and Al65–H67 formed"}, {"state": "the path's start", "is": "no minimum, but the point from which DFT's free relaxation began, as the potential's search placed it", "energy_eV": -0.55, "lengths_Å": {"Al65–C66": 1.96, "Al65–Ru55": 4.03, "C66–Ru55": 3.84}}, {"state": "the path's end", "is": "a minimum", "energy_eV": -2.61, "lengths_Å": {"Al65–C66": 2.91, "Al65–Ru55": 2.61, "C66–Ru55": 2.18}, "bonded_neighbours_Å": {"Ru55": "C66 2.18, 9 Ru at 2.60 to 2.86, Al65 2.61", "Al65": "C74 1.95, C70 2.21, Ru56 2.48, Ru51 2.55, Ru55 2.61", "C66": "H68 1.10, H67 1.10, H69 1.16, Ru55 2.18, Ru54 2.36"}, "bader_charges_e": {"Ru55": -0.17, "Al65": 2.14, "C66": -0.34, "sum over the atoms from the gas": 0.55}, "work_function_eV": 4.5, "dipole_e_Å": 0.37, "other_bonds_since_the_reactants": "Ru51–Al65, Ru51–C70, Ru54–C66, Ru54–H69 and Ru56–Al65 formed"}]}, "structures": {"about": "Positions in Å of the reacting groups and the atoms that hold them, with the vacuum along +z. The slab is periodic in its plane, so two bonded atoms may be printed a cell apart. The minima and saddles are r²SCAN+rVV10's.", "the path's start": "Ru51 -1.35 5.45 12.31; Ru54 2.69 3.11 12.31; Ru55 1.34 5.45 12.31; Ru56 -0.01 7.79 12.31; Al65 0.36 5.54 16.23; C66 2.31 5.44 16.03; H67 2.74 5.42 17.04; H68 2.74 6.32 15.54; H69 2.67 4.54 15.52; C70 -0.74 3.91 16.21; H71 -0.25 3.04 15.77; H72 -1.70 4.05 15.69; H73 -0.99 3.65 17.24; C74 -0.45 7.18 16.90; H75 -0.64 7.05 17.98; H76 0.19 8.07 16.81; H77 -1.42 7.41 16.46", "the path's end": "Ru51 -1.39 5.42 12.39; Ru54 2.68 3.12 12.32; Ru55 1.41 5.39 12.39; Ru56 0.00 7.87 12.30; Al65 -0.03 6.41 14.30; C66 2.05 4.38 14.22; H67 1.23 4.08 14.88; H68 2.73 5.02 14.79; H69 2.65 3.39 14.20; C70 -1.77 5.09 14.60; H71 -1.15 4.38 15.17; H72 -2.72 4.56 14.42; H73 -2.07 5.91 15.28; C74 0.50 6.75 16.15; H75 0.48 5.85 16.77; H76 1.51 7.17 16.18; H77 -0.17 7.49 16.61"}, "run_times": ["search for the step's paths with the learned potential PET-MAD and D3(BJ) (77 atoms): 2,267 s on 16 vCPUs (Intel Xeon).", "first guesses at the step's saddles with the learned potential PET-MAD and D3(BJ) (77 atoms): 455 s on 16 vCPUs (AMD EPYC).", "searches for saddles and their ends with a learned potential, and not DFT, 3 runs (77 atoms): 10 to 42 s each on one shared H100.", "turning groups about their bonds, with no energies: 3 s on 4 vCPUs (AMD EPYC).", "relaxations with a learned potential, and not DFT, 2 runs (77 atoms): 14 to 44 s each on one shared H100.", "checks of the proposed structures with the learned potential PET-MAD and D3(BJ), 2 runs (77 atoms): 29 to 113 s each on 8 vCPUs (AMD EPYC).", "r²SCAN+rVV10 relaxation in our DFT code, with the learned potential PET-MAD choosing the steps, 9 runs (64 to 77 atoms): 105 to 764 s each on 16 vCPUs (AMD EPYC, Intel Xeon).", "r²SCAN+rVV10 single point in our DFT code, with a search for lower electronic states, 11 runs (64 to 77 atoms): 568 to 1,004 s each on 16 vCPUs (AMD EPYC, Intel Xeon).", "r²SCAN+rVV10 relaxation of a molecule in our DFT code, with the learned potential PET-MAD choosing the steps (13 atoms): 20 s on 8 vCPUs (AMD EPYC).", "r²SCAN+rVV10 single point of a molecule in our DFT code, with a search for lower electronic states (13 atoms): 33 s on 8 vCPUs (AMD EPYC).", "r²SCAN+rVV10 search for saddles and their ends in our DFT code, with the learned potential PET-MAD choosing the steps (77 atoms): 778 s on 16 vCPUs (AMD EPYC).", "search for the lowest product with the learned potential PET-MAD and D3(BJ) (77 atoms): 404 s on 16 vCPUs (AMD EPYC).", "rev-vdW-DF2 single point of a molecule in our DFT code, with a search for lower electronic states (13 atoms): 16 s on 8 vCPUs (AMD EPYC).", "RPBE single point of a molecule in our DFT code, with a search for lower electronic states (13 atoms): 9 s on 8 vCPUs (AMD EPYC).", "rev-vdW-DF2 single point in our DFT code, with a search for lower electronic states (64 atoms): 333 s on 16 vCPUs (AMD EPYC).", "RPBE single point in our DFT code, with a search for lower electronic states (64 atoms): 264 s on 16 vCPUs (AMD EPYC).", "rev-vdW-DF2 single points on 2 structures in our DFT code, with a search for lower electronic states (77 atoms): 659 s on 16 vCPUs (AMD EPYC).", "RPBE single points on 2 structures in our DFT code, with a search for lower electronic states (77 atoms): 617 s on 16 vCPUs (AMD EPYC).", "r²SCAN+rVV10 force constants by finite differences in our DFT code, 3 runs (64 to 77 atoms): 195 to 5,044 s each on 16 vCPUs (AMD EPYC, Intel Xeon).", "r²SCAN+rVV10 force constants by finite differences in our DFT code (13 atoms): 259 s on 8 vCPUs (AMD EPYC)."]}